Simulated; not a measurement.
{"formula": "MnIrGe2", "space_group": "P2_1", "property": "magnetic ground state among collinear orders", "method": {"name": "r²SCAN", "program": "dft", "known_error": "On metals of V to Ni other than oxides and halides in our tests, it told rightly whether a magnet has a net moment or is an antiferromagnet in 82 of 96, made strong magnets' net moments 14% too large on average, and gave moments to 13 of 22 that have no magnetic order. Its competing phases and elements may have used any of our builds. Put on one zero, their energies agreed within 0.13 meV per atom in nine of ten, but about one magnetic run in fifty ended in another state."}, "notes": ["The moments are spins alone, and a site's is that within a sphere whose radius is about 0.4 of its atom's shortest bond.", "A label such as Ge1 counts that element's sites, in the structure's order.", "The values with spin–orbit coupling rest on a further run, with no atom moved and the spins started along c. All the others leave it out.", "Plain r²SCAN's moments in the antiferromagnetic metals that we tested were about right where the measured ones are large, but 1 to 2 μB too high where those are about 2 μB or less. Plain r²SCAN also gives moments, small or large, to many metals that have no magnetic order."], "caution": "Some of these results are doubtful; see the notes after them.", "values": {"magnetic_order": "antiferromagnetic", "kind_of_order_is_decided_in_this_method": true, "net_moment_μB_per_formula_unit": 0.0, "site_moments_μB": {"Mn": [3.06, -3.06], "Ir": [0.06, -0.06], "Ge1": [0.11, -0.11]}, "with_spin_orbit": {"sizes_of_spin_moments_μB": {"Mn": 3.06}}, "without_it_on_the_same_k_points": {"sizes_of_spin_moments_μB": {"Mn": 3.06}}, "list_of_orders": [{"order": "the ground state's order (spins opposed in none of the Mn–Mn pairs at 2.97 Å, none at 4.44 Å, all at 4.73 Å, none at 4.87 Å and all at 4.91 Å)", "energy_meV_per_magnetic_atom": -27}, {"order": "parallel spins", "energy_meV_per_magnetic_atom": 0}, {"order": "spins opposed in none of the Mn–Mn pairs at 2.97 Å, all at 4.44 Å, none at 4.73 Å, half at 4.87 Å and none at 4.91 Å", "energy_meV_per_magnetic_atom": 1.7}, {"order": "spins opposed in none of the Mn–Mn pairs at 2.97 Å, all at 4.44 Å, all at 4.73 Å, half at 4.87 Å and all at 4.91 Å", "energy_meV_per_magnetic_atom": 3.9}, {"order": "spins opposed in all of the Mn–Mn pairs at 2.97 Å, all at 4.44 Å, all at 4.73 Å, none at 4.87 Å and none at 4.91 Å", "energy_meV_per_magnetic_atom": 109}]}, "structure": {"cell": {"a": 4.997, "b": 4.848, "c": 4.821, "beta": 90.7}, "sites": [["Mn", "2a", 0.1162, 0, 0.1345], ["Ir", "2a", 0.3676, 0.7651, 0.6233], ["Ge", "2a", 0.089, 0.474, 0.3261], ["Ge", "2a", 0.4005, 0.2945, 0.8437]], "relaxed_in": "r²SCAN", "starting_structure": "a calculated one from the Alexandria database"}, "ground_state": {"method": "r²SCAN", "program": "dft", "energy_above_hull_meV_per_atom": 172}, "notes_on_the_results": {"notes": ["By their coarse meshes of k-points, the list's energies can be several meV off.", "Spins are parallel out to 4.44 Å, and opposed in all of the Mn–Mn pairs at 4.73 Å and in none at 4.82 Å. The spins form (100) layers 1.2 to 3.8 Å apart, two up and two down.", "This is the lowest state found from 13 collinear starts. The list's distances and energies, per Mn, are from rougher runs with fewer k-points, on the structure relaxed from parallel spins. With the two compared states relaxed and with the full k-points, this state lies 41 meV per Mn below parallel spins. The list leaves out further states, from +21 up."]}}